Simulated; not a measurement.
{"formula": "Li4Au5", "space_group": "I4/mmm", "property": "Bader charges", "method": {"name": "r²SCAN, with Bader's analysis of the density", "program": "our DFT code", "known_error": "In our tests on over 100 crystals, our DFT code's and VASP's mean charges of an element differed by 0.01 e in the median, and by about 0.3 e at most, in perchlorates, where our DFT code's match a calculation with all the electrons."}, "notes": ["Sites are numbered by element in the order of the structure's list, and are given only where an element's atoms differ by 0.05 e or more.", "A Bader charge is not an oxidation state: in a salt it's usually smaller, and in an alloy it also counts how the atoms share the space.", "Our own script averages the atoms' charges, and gives any maximum of the density on a bond between two like atoms of a non-metal or metalloid to those atoms.", "Electrons between the atoms, as in an electride, count as an atom's unless the density has a maximum there.", "The values leave out spin–orbit coupling."], "values": {"mean_charges_e": {"Li": 0.87, "Au": -0.7}, "charges_of_unlike_sites_e": {"Au1": -0.8, "Au2": -0.67}, "mean_basin_volumes_Å3": {"Li": 3.5, "Au": 25.5}}, "structure": {"cell": {"a": 8.365, "c": 4.043}, "sites": [["Li", "8h", 0.3325, 0.3325, 0], ["Au", "2a", 0, 0, 0], ["Au", "8i", 0.326, 0, 0]], "relaxed_in": "r²SCAN", "starting_structure": "a calculated one from the Alexandria database"}, "ground_state": {"method": "r²SCAN", "program": "our DFT code", "energy_above_hull_meV_per_atom": 17, "magnetic_order": "none"}, "run_times": {"this_property": ["Our DFT code, r²SCAN single point with Bader charges (9 atoms, 648 k-points): 24 s on 4 vCPUs (Intel Xeon)."]}}